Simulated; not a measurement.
{"formula": "LaFeGeSi", "space_group": "P2_1/m", "property": "magnetic moments under pressure", "method": {"name": "r²SCAN, from cells of slightly less and more volume with the shape and atoms relaxed, at 0 K", "program": "dft", "known_error": "In our tests of r²SCAN on three strongly magnetic metals, the net moment's fall with pressure was within 12% of the measured one in two of them, but three times too small in YFe₂, and in 29 crystals whose d ln m/d ln V was 1 or more, another meta-GGA found no magnetic order in half, and typically differed by a factor of two in the rest."}, "notes": ["The remaining notes are on the crystal's structure and ground state.", "r²SCAN puts the magnetic metals Cr, Fe and Co too low in energy beside many of their compounds, so one that has been made can seem unstable, most of all where that element is among its competing phases.", "A non-collinear magnetic order, of which none was calculated, may be lower.", "r²SCAN can give a metal moments that are too large, or that the real one lacks, and can choose the wrong order."], "caution": "The crystal's structure or ground state is in some doubt; see the notes after the results.", "values": {"log_moment_slope_with_log_volume": 2.09, "hydrostatic_bulk_modulus_GPa": 86.8}, "structure": {"cell": {"a": 4.454, "b": 4.151, "c": 8.487, "beta": 103.52}, "sites": [["La", "2e", 0.1091, 0.25, 0.2083], ["Fe", "2e", 0.3813, 0.25, 0.6052], ["Ge", "2e", 0.446, 0.25, 0.902], ["Si", "2e", 0.8263, 0.25, 0.5044]], "relaxed_in": "r²SCAN", "starting_structure": "a calculated one from the Open Quantum Materials Database"}, "ground_state": {"method": "r²SCAN", "program": "dft", "energy_above_hull_meV_per_atom": 15, "magnetic_order": "antiferromagnetic"}, "notes_on_the_results": {"notes": ["With 2% less and more volume (steps of 0.02 in ln V), and the shape and atoms relaxed, in the same magnetic order, the pressure changes by +1.80 and −1.67 GPa, which is a bulk modulus of 86.8 GPa. Each 1% of volume changes a by 0.29%, b by 0.29% and c by 0.40%, and the angles too.", "The integral of the spin density's size, which is 0.64 μB per atom, changes by −4.38% when squeezed and by +3.98% when stretched, so d ln m/d ln V is 2.09.", "The remaining notes are on the crystal's structure and ground state.", "In its magnetic order, a distortion strains the crystal by up to 0.2% and shifts atoms by up to 0.03 Å, which is averaged out in the structure that is given."]}, "run_times": {"this_property": ["r²SCAN relaxation in a fixed cell, 9 runs (16 atoms, 320 k-points, spin-polarised): from 72 s (2 steps) to 2.5 min (5 steps) on 16 vCPUs (AMD EPYC), summing to 17 min."]}}